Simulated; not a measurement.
{"subject": "Diffusion of one C adatom on Co(10-10)", "series": ["Adatoms on Co(10-10), in which the adatom changes", "C adatoms on metals' hcp (10-10) faces, in which the substrate's metal changes"], "substrate": "The cell has Co₆₄ and one adatom, in 10.06 × 8.18 Å at 90°, and is 23.1 Å high. It was cut from the hcp crystal (a = 2.516 Å in RPBE, and r²SCAN+rVV10's c/a of 1.626), with close-packed rows along x, and its lowest 24 atoms are held. In RPBE the slab's moments of over 0.3 μB are all parallel. The clean slab was relaxed in each semilocal method, also from one random shake, which found nothing lower by over 0.02 eV. No other reconstruction was tried, whatever the real face does.", "method": {"RPBE": "Plane-wave PAW in the DFT code, with a cutoff of 420 eV (the middle of a smooth one), 3 × 4 k-points shifted off Γ, Gaussian smearing of 0.15 eV extrapolated to zero, and a dipole correction. Spin is collinear, with a free moment. Each site and saddle is converged to 0.03 eV/Å on DFT's own forces, and each saddle's DFT curvature along its path is negative or nearly zero, unless a doubt says otherwise. Forces had an SCF tolerance of 1e-6 eV an atom, which is looser than the default. Each energy had the default, and the program's search for lower electronic states. In a magnetic slab that search keeps the order of the slab's moments.", "r²SCAN+rVV10": "Converged in the same way at its own lattice constant (-2.1%), with a cutoff of 510 eV. Its points began at RPBE's, and it had no search of its own for other sites or paths.", "search": "The learned potential PET-OMat-S v1.0.0, corrected to this case's 24 RPBE points, proposed the structures. From 8 unlike places it found 4 sites and traced 6 paths between sites. Exchange with the surface's atoms isn't covered. Every energy here is DFT's, but which sites a saddle joins, and the stability of each point in other directions, rest on that corrected potential.", "left_out": "The energies have no zero-point or thermal part, and no spin–orbit coupling. The cell is neutral, and the surface has no defects but those named."}, "known_errors": ["Against 87 measured barriers on flat faces, mostly of metals, r²SCAN+rVV10's median error is 26% (0.08 eV), more often too high than too low, which misses our mark of 20%. Between cases that share an adatom or a substrate and differ by over 0.1 eV, it has the right order in 169 of 186 pairs, with a mean error of 47% of the mean difference. The measurements have errors too, and those of different laboratories sometimes differ severalfold. On the 67 that all three have, the median errors are 25% in r²SCAN+rVV10, 26% in PBEsol and 19% in RPBE.", "Against 26 measured adsorption energies of metal atoms, nearly all on metals, r²SCAN+rVV10's median error is 26% (0.53 eV; always guessing the measured median gives 15%), and it binds too strongly in 21. That misses our mark of 10%.", "A harder search from other starts, begun on another potential, was made for 24 random cases of this sort. It changed none of 31 barriers by over 0.03 eV, and 2 more had a value in only one of the searches. Rearranged structures are only met by chance, and it met one over 0.1 eV below the usual search's lowest in 1 of those cases. In one its lowest site was 1.6 eV (20%) higher.", "In 15 random cases on flat metals, two more layers with a finer k-mesh and more vacuum changed barriers by a mean of 0.01 eV (2% of their mean size) and at most 0.03 eV, and adsorption energies by a mean of 0.04 eV (1% or less of their mean size) and at most 0.14 eV. In 1 case the larger cell gave no barrier. In one more the two cells' lowest sites were unlike structures, 2.8 eV apart.", "In 11 random cases on flat metals, a wider cell changed barriers by a mean of 0.01 eV (3% of their mean size) and at most 0.07 eV, and adsorption energies by a mean of 0.04 eV (1% of their mean size) and at most 0.11 eV. In one more the two cells' lowest sites were unlike structures, 1.1 eV apart."], "meanings": "An adsorption energy is from the clean slab and the free atom, and is negative where the atom binds. A barrier for hopping is the highest saddle on the lowest route that was found from the adatom's lowest site to a copy of it, less that site's energy. A structure counts as rearranged, and not as a site, if an atom of the slab has left its place, or if the adatom lies over 2 Å below where it would touch the slab from above (by covalent radii).", "energies_eV": {"barrier for hopping, in the easiest direction": {"RPBE": 0.582, "r²SCAN+rVV10": 0.603}, "barrier for hopping, in any other direction": {"RPBE": 0.839, "r²SCAN+rVV10": 0.953}, "adsorption energy": {"RPBE": -6.683, "r²SCAN+rVV10": -6.774}}, "rates_per_second": {"about": "At 25, 100, 250 and 400 °C, for crossing one copy of that saddle from the site that its barrier counts from, by transition-state theory with no tunnelling or recrossing. Every method takes RPBE's prefactors, which treat the adatom alone, on a held slab, as a quantum harmonic oscillator. The prefactors haven't been checked against measurements, and an error of 0.1 eV in a barrier changes a rate 49-fold at 25 °C and 5.6-fold at 400 °C.", "hopping, in the easiest direction": {"prefactor": "1.2e13, 1.2e13, 1.1e13, 1.1e13 (from vibrations of 12.3, 14.9 and 15.5 THz at the site, and 12.5 and 20.2 THz across the saddle)", "RPBE": "1.7e3, 1.6e5, 2.8e7, 5.0e8", "r²SCAN+rVV10": "7.6e2, 8.3e4, 1.8e7, 3.5e8"}, "hopping, in any other direction": {"prefactor": "1.1e13, 1.1e13, 1.2e13, 1.2e13 (from vibrations of 12.3, 14.9 and 15.5 THz at the site, and 8.6 and 26.8 THz across the saddle)", "RPBE": "7.2e-2, 5.2e1, 9.7e4, 6.2e6", "r²SCAN+rVV10": "8.5e-4, 1.5e0, 7.7e3, 8.7e5"}}, "routes_in_RPBE": {"barrier for hopping, in the easiest direction": "The route runs along the close-packed rows. On the corrected potential the route has 4 moves, of 1.1, 0.8, 0.8 and 1.1 Å, and advances by (2.5, 0.0) Å.", "barrier for hopping, in any other direction": "The route runs across the close-packed rows. On the corrected potential the route has 6 moves, of 1.1, 0.8, 1.0, 1.0, 0.8 and 1.1 Å, and advances by (0.0, 4.1) Å."}, "sites_and_saddles_in_RPBE": {"lowest site": {"place": "a long bridge, in the trough", "nearest_neighbours_A": "2 Co at 1.83, 2 Co at 1.93", "height_over_the_clean_slab's_outermost_atom_A": 0.53, "most_displaced_atom_of_the_slab": "Co, by 0.19 Å", "adatom's_Bader_charge_e": -0.8, "adatom's_Hirshfeld_moment_muB_along_the_top_layer's": -0.1, "change_in_the_work_function_eV": 0.07, "atoms_around_the_adatom_A": "C 0.00 0.00 0.00; Co 1.42 0.00 -1.15; Co -1.42 0.00 -1.15; Co 0.00 1.88 -0.44; Co 0.00 -1.88 -0.44; Co 2.54 2.09 -0.53; Co 2.54 -2.09 -0.53; Co -2.54 2.09 -0.53; Co -2.54 -2.09 -0.53; Co 0.00 0.00 -3.34; Co 1.25 2.05 -2.59; Co 1.25 -2.05 -2.59; Co -1.25 2.05 -2.59; Co -1.25 -2.05 -2.59; Co 3.81 0.00 -1.16; Co -3.81 0.00 -1.16; Co 2.52 0.00 -3.36; Co -2.52 0.00 -3.36"}, "saddle of the hop in the easiest direction": {"energy_over_the_lowest_site_eV": 0.582, "place": "1.0 Å from a hollow of the trough", "nearest_neighbours_A": "1 Co at 1.74, 1 Co at 1.75, 1 Co at 1.98", "height_over_the_clean_slab's_outermost_atom_A": 0.58, "most_displaced_atom_of_the_slab": "Co, by 0.30 Å", "adatom's_Bader_charge_e": -0.73, "adatom's_Hirshfeld_moment_muB_along_the_top_layer's": -0.12, "change_in_the_work_function_eV": 0.1, "adatom's_rough_share_of_the_motion_along_the_path": 0.51, "atoms_around_the_adatom_A": "C 0.00 0.00 0.00; Co -0.94 -1.38 -0.51; Co 0.59 1.11 -1.21; Co 1.62 -1.03 -0.49; Co -1.95 0.85 -1.11; Co 0.44 -1.10 -2.64; Co -0.79 3.03 -0.56; Co 3.04 0.95 -1.22; Co 0.47 -3.18 -1.22; Co -2.08 -1.13 -2.65; Co 1.76 3.06 -0.55; Co -0.78 0.93 -3.36; Co -3.36 -1.15 -0.58; Co 1.73 0.94 -3.40; Co 0.45 3.03 -2.70; Co -2.16 -3.27 -1.23; Co 2.94 -1.09 -2.65"}, "saddle of the hop in another direction": {"energy_over_the_lowest_site_eV": 0.839, "place": "a short bridge, on a row", "nearest_neighbours_A": "2 Co at 1.70", "height_over_the_clean_slab's_outermost_atom_A": 0.5, "most_displaced_atom_of_the_slab": "Co, by 0.39 Å", "adatom's_Bader_charge_e": -0.79, "adatom's_Hirshfeld_moment_muB_along_the_top_layer's": -0.12, "change_in_the_work_function_eV": 0.18, "adatom's_rough_share_of_the_motion_along_the_path": 0.89, "atoms_around_the_adatom_A": "C 0.00 0.00 0.00; Co -1.64 -0.08 -0.45; Co 1.64 -0.08 -0.45; Co 0.00 1.84 -0.96; Co 0.00 -1.98 -0.97; Co 0.00 -0.07 -2.53; Co -2.55 2.00 -1.14; Co 2.55 2.00 -1.14; Co -2.55 -2.15 -1.14; Co 2.55 -2.15 -1.14; Co -2.55 -0.08 -2.64; Co 2.55 -0.08 -2.64; Co -3.89 -0.08 -0.50; Co 3.89 -0.08 -0.50; Co -1.24 1.97 -3.27; Co 1.24 1.97 -3.27; Co -1.25 -2.12 -3.27; Co 1.25 -2.12 -3.27"}, "other site 1": {"energy_over_the_lowest_site_eV": 0.392, "place": "1.0 Å from a short bridge, on a row", "nearest_neighbours_A": "3 Co at 1.79", "height_over_the_clean_slab's_outermost_atom_A": 0.82, "most_displaced_atom_of_the_slab": "Co, by 0.08 Å", "adatom's_Bader_charge_e": -0.68, "adatom's_Hirshfeld_moment_muB_along_the_top_layer's": -0.15, "change_in_the_work_function_eV": 0.18, "atoms_around_the_adatom_A": "C 0.00 0.00 0.00; Co 0.00 -1.14 -1.38; Co -1.29 0.99 -0.76; Co 1.29 0.99 -0.76; Co 0.00 0.96 -2.89; Co -2.55 -1.09 -1.45; Co 2.55 -1.09 -1.45; Co 0.00 3.01 -1.45; Co -1.27 -3.16 -0.82; Co 1.27 -3.16 -0.82; Co -2.52 0.96 -2.91; Co 2.52 0.96 -2.91; Co -1.25 -1.09 -3.61; Co 1.25 -1.09 -3.61; Co -3.77 0.97 -0.83; Co 3.77 0.97 -0.83"}}, "clean_surface": {"work_function_eV": {"RPBE": 4.54, "r²SCAN+rVV10": 4.82}, "top_layer's_d_band_centre_from_the_Fermi_level_eV": {"RPBE": {"Co": -1.37}}, "largest_Hirshfeld_moment_of_an_atom_muB": {"RPBE": 1.88, "r²SCAN+rVV10": 1.96}}, "free_atom": {"moment_muB": {"RPBE": 2.0, "r²SCAN+rVV10": 2.0}}, "run_times": ["r²SCAN+rVV10 relaxation of a bulk metal in the DFT code (2 atoms): 14 s on 8 vCPUs (AMD EPYC).", "r²SCAN+rVV10 relaxation of a clean slab (64 atoms): 392 s on 16 vCPUs (AMD EPYC).", "RPBE relaxation of a bulk metal in the DFT code (2 atoms): 13 s on 8 vCPUs (AMD EPYC).", "RPBE relaxation of a clean slab, 2 runs (64 atoms): 38 to 169 s each on 16 vCPUs (AMD EPYC).", "search for sites and paths on the learned potential PET-OMat-S v1.0.0 (65 atoms): 105 s on 8 vCPUs (AMD EPYC).", "RPBE single points that steer the search in the DFT code, 5 runs (65 atoms): 10 to 18 s each on one H100.", "search for sites and paths on the learned potential PET-OMat-S v1.0.0, corrected to the DFT points so far, 5 runs (65 atoms): 112 to 143 s each on 8 vCPUs (AMD EPYC, Intel Xeon).", "RPBE points that settle a minimum, and its search for lower states, in the DFT code, 3 runs (65 atoms): 25 to 39 s each on one H100.", "RPBE points that settle a saddle, and its search for lower states, in the DFT code, 3 runs (65 atoms): 29 to 31 s each on one H100.", "RPBE single point of a clean slab, with the search for lower states, in the DFT code (64 atoms): 175 s on 16 vCPUs (AMD EPYC).", "RPBE states of a free atom in the DFT code (1 atoms): 84 s on 8 vCPUs (AMD EPYC 9755).", "RPBE single points for the adatom's vibrations in the DFT code, 3 runs (65 atoms): 25 to 28 s each on one H100.", "r²SCAN+rVV10 single point of a clean slab, with the search for lower states, in the DFT code (64 atoms): 408 s on 16 vCPUs (AMD EPYC).", "r²SCAN+rVV10 states of a free atom in the DFT code (1 atoms): 70 s on 8 vCPUs (Intel Xeon).", "r²SCAN+rVV10 points that settle a minimum, and its search for lower states, in the DFT code (65 atoms): 47 s on one H100.", "r²SCAN+rVV10 points that settle a saddle, and its search for lower states, in the DFT code, 3 runs (65 atoms): 50 to 69 s each on one H100."]}